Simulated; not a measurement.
{"formula": "Sr2Fe2OS2F2", "space_group": "I4/mmm", "property": "altermagnetism and spin splitting", "method": {"name": "r²SCAN", "program": "dft", "known_error": "Its classing of a given order agreed with a second analysis for all 137 antiferromagnets in our tests, so it is as sure as the calculated order and structure."}, "notes": ["In the calculated order, spins are opposed in half of the Fe–Fe pairs at 2.84 Å and in half at 4.01 Å. The real crystal's pattern can be another.", "The remaining notes are on the crystal's structure and ground state.", "r²SCAN can choose the wrong magnetic order, or give one to a crystal that really has none."], "caution": "The crystal's structure or ground state is in some doubt; see the notes after the results.", "structure": {"cell": {"a": 4.013, "c": 18.081}, "sites": [["Sr", "4e", 0, 0, 0.1708], ["Fe", "4c", 0, 0.5, 0], ["O", "2a", 0, 0, 0], ["S", "4e", 0, 0, 0.4071], ["F", "4d", 0, 0.5, 0.25]], "relaxed_in": "r²SCAN", "starting_structure": "a measured one from the Crystallography Open Database"}, "values": {"is_altermagnet": false, "largest_spin_moment_within_a_sphere_μB": 3.21, "best_other_order_less_best_altermagnet_meV_per_magnetic_atom": -51}, "measured": ["Measured: ordered moment 3.3 μB (for Fe, give or take 0.1, taking the structure to be a non-collinear two-k one, at 12 to 20 K, by neutron diffraction, on a powder).", "Measured: ordered moment 3.3 μB (for Fe, 12 K, neutron powder diffraction)."], "ground_state": {"method": "r²SCAN", "program": "dft", "energy_above_hull_meV_per_atom": 23, "magnetic_order": "antiferromagnetic"}, "notes_on_the_results": {"notes": ["It isn't an altermagnet, since a translation takes one spin's atoms to the other's, which makes the two spins' bands the same at every k-point. Of the orders that were searched, the best altermagnet lies 51 meV per Fe higher. That compares the best order of each sort on the structure and k-points of the search's rougher runs, and so leaves out what each gains by relaxing.", "The remaining notes are on the crystal's structure and ground state.", "Without a U, the gap in r²SCAN of a compound with moments on an open d shell can be several times too narrow."]}}